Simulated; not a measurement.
{"formula": "Zr2FeNiSb2", "space_group": "I-42d", "property": "Mössbauer parameters", "of": {"nucleus": "57Fe"}, "method": {"name": "r²SCAN", "program": "dft", "known_error": "In our tests its isomer shifts missed 37 measured ones by 0.07 mm/s on average, and its splittings were typically a quarter off, but far more in FeSi, FeP and FeSe and where d orbitals are nearly degenerate."}, "notes": ["The parameters are for atoms at rest. Velocities are for the γ ray of 14.41 keV. The splitting has the sign of eQVzz, for the excited level's tabulated quadrupole moment Q of +160 mb (Stone, IAEA, INDC(NDS)-0833, 2021).", "The isomer shift is against α-iron, at room temperature, from the density at the nucleus by a straight line that is fitted to the measured shifts of 37 sites.", "Spin–orbit coupling is left out, which can move the gradients at and beside Sb. In our tests it moved some heavy elements' by next to nothing, and Bi's in Bi₂Se₃ by over half."], "caution": "The crystal's structure or ground state is in some doubt; see the notes after the results.", "values": {"sites": {"Fe": {"isomer_shift_mm_per_s": 0.16, "quadrupole_splitting_mm_per_s": 0.06, "Vzz_1e21_V_per_m2": 0.39, "asymmetry": 0, "Vzz_axis": "along c"}}}, "structure": {"cell": {"a": 6.092, "c": 12.17}, "sites": [["Zr", "8d", 0.246, 0.25, 0.125], ["Fe", "4a", 0, 0, 0], ["Ni", "4b", 0, 0, 0.5], ["Sb", "8d", 0.7548, 0.25, 0.125]], "relaxed_in": "r²SCAN", "starting_structure": "a calculated one from the Open Quantum Materials Database"}, "ground_state": {"method": "r²SCAN", "program": "dft", "energy_above_hull_meV_per_atom": 0, "magnetic_order": "none"}, "notes_on_the_results": {"notes": ["By Löwdin's projections, Fe's d orbitals hold 7.16 electrons, and dxy + dx²−y² − (dxz + dyz)/2 − dz² is +0.02, with z along the axis of Vzz. These counts move charge from anions to cations, so they compare only between sites with like neighbours, and to about 0.03 electron. A positive imbalance makes Vzz more positive, but uneven p orbitals, which aren't counted, often outweigh it.", "The remaining notes are on the crystal's structure and ground state.", "Without spin–orbit coupling, a narrow gap in r²SCAN of a compound of Sb, Te, Hg or Tl can be too wide as well as too narrow."]}, "run_times": {"this_property": ["r²SCAN single point with electric field gradients (12 atoms, 200 k-points): 26 s on 4 vCPUs (AMD EPYC).", "r²SCAN single point (12 atoms, 200 k-points): 37 s on 4 vCPUs (AMD EPYC).", "Together these used 4.2 vCPU-minutes."]}}